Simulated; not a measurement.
{"formula": "LiPd2In", "space_group": "I4/mmm", "property": "optical response and colour of a metal", "method": {"name": "r²SCAN", "program": "dft", "known_error": "In our tests on 21 metals, its reflectance near 633 nm missed the measured one by 4 percentage points in the median, but by 19 to 28 in copper, TiN and AuAl₂, and in an earlier test by 38 in VN."}, "notes": ["The spectrum is that of independent particles, without local fields or spin–orbit coupling. The free electrons' damping isn't calculated, but taken as 0.1 eV. The transitions between bands are smeared by 0.1 eV, and their lifetimes, which would smooth peaks and dips, are left out.", "A reflectance is a flat surface's at normal incidence, and the colour is that of its mirror reflection in daylight. They and ε are means over polarisations. The film is free-standing and has that mean ε, and the sunlight is AM1.5G. The sphere is far smaller than the wavelength, and a value for a range is a mean over photon energy.", "The lowest plasmon is taken as the first energy at which ε₁ rises through zero with an ε₂ under 2, or under 5 if that zero is sharp."], "caution": "The crystal's structure or ground state is in some doubt; see the notes after the results.", "structure": {"cell": {"a": 4.18, "c": 7.095}, "sites": [["Li", "2a", 0, 0, 0], ["Pd", "4d", 0, 0.5, 0.25], ["In", "2b", 0, 0, 0.5]], "relaxed_in": "r²SCAN", "starting_structure": "a calculated one from the Open Quantum Materials Database"}, "values": {"unscreened_plasma_energy_of_free_electrons_eV": 6.82, "least_unscreened_plasma_energy_over_polarisations_eV": 5.85, "polarisation_of_plasmon_and_onset": "along c", "lowest_plasmon_eV": null, "interband_onset_eV": null, "reflectance_percent": {"450 nm": 53, "550 nm": 60, "633 nm": 67, "650 nm": 69}, "permittivity_at_633_nm": {"ε1": -9.3, "ε2": 11}, "interband_ε2": {"0.5 eV": 27, "0.75 eV": 33, "1 eV": 23, "1.25 eV": 17, "1.5 eV": 13, "2 eV": 9.8, "3 eV": 7.7, "5 eV": 4.6}, "plasmonic_quality_−ε1/ε2_at_633_nm": 0.87, "colour_CIELAB": {"L*": 82, "a*": 3, "b*": 7, "C*": 8}, "sunlight_absorbed_by_an_opaque_piece_percent": 30, "daylight_through_a_10_nm_film_percent": 38, "width_of_hyperbolic_range_eV": 0.0, "absorption_of_a_small_sphere_in_water_um2_per_um3": {"400 to 700 nm": 27, "700 to 1350 nm": 4.0}, "mean_interband_ε2_from_800_to_2500_nm": 23}, "ground_state": {"method": "r²SCAN", "program": "dft", "energy_above_hull_meV_per_atom": 0, "magnetic_order": "none"}, "notes_on_the_results": {"notes": ["The free electrons' plasma energy is 6.82 eV (5.9 across c and 8.4 along c). The plasmon is given for light polarised along c, where the crystal conducts best. That polarisation's ε₁ first rises through zero at 4.19 eV, but with an ε₂ of 6.1 that is too damped to count as a plasmon. That polarisation has no plasmon up to 24 eV.", "Up to 8 eV, the mean ε₂ of the transitions between bands has a local peak of 34 at 0.7 eV. For light polarised along c, the ε₂ of the transitions between bands is already over 1 at 0.3 eV, the lowest energy that is looked at, so no onset is given.", "At 633 nm, by axis, ε is −8.4 + 13i across c and −11 + 6.6i along c. Depending on the polarisation, it reflects 63% across c and 76% along c, a contrast of 13 points.", "The absorption of a small sphere of it in water has no strong, clear peak between 0.5 and 5 eV, but rises to 92 μm² per μm³ by 5 eV. The sphere's plasmon needs ε₁ near −3.5 and a small ε₂.", "From 6.18 eV to 7.59 eV, ε₁ is negative for one polarisation and positive for another. But to count as hyperbolic it has to be larger in size than ε₂ in both, and no such range is 0.05 eV wide. Within that stretch it comes nearest at 6.80 eV, where ε is 0.43 + 3.2i across c and −0.56 + 2.8i along c.", "The remaining notes are on the crystal's structure and ground state.", "Learned potentials relaxed some other structures of this formula and put them higher, and DFT didn't calculate them, so one may still be lower."]}, "run_times": {"this_property": ["r²SCAN single point with independent-particle optics (4 atoms, 972 k-points, 486-point k-mesh for the optics, 57 bands, k·p interpolation between the k-points): 58 s on 4 vCPUs (Intel Xeon)."]}}